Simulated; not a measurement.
{"formula": "Au7Zn3", "space_group": "C2/m", "property": "Mössbauer parameters", "of": {"nucleus": "197Au"}, "method": {"name": "r²SCAN", "program": "dft", "known_error": "Those of linear gold(I) were 11 to 38% too small, and those of square-planar gold(III) up to 1.9 mm/s off, most of all where the measured one is near zero."}, "notes": ["Spin–orbit coupling is left out, which can move the gradients at and beside Au. In our tests it moved some heavy elements' by next to nothing, and Bi's in Bi₂Se₃ by over half.", "Where the asymmetry is near 1, the signs and Vzz's axis say little."], "values": {"sites": {"Au1": {"isomer_shift_mm_per_s": null, "quadrupole_splitting_mm_per_s": 0.9, "Vzz_1e21_V_per_m2": 7.65, "asymmetry": 0.85, "Vzz_axis": "at 69° to its shortest bond (to Zn)"}, "Au2": {"isomer_shift_mm_per_s": null, "quadrupole_splitting_mm_per_s": 0.86, "Vzz_1e21_V_per_m2": 7.68, "asymmetry": 0.61, "Vzz_axis": "at 53° to its shortest bond (to Zn)"}, "Au3": {"isomer_shift_mm_per_s": null, "quadrupole_splitting_mm_per_s": -0.84, "Vzz_1e21_V_per_m2": -7.68, "asymmetry": 0.4, "Vzz_axis": "at 72° to its shortest bond (to Zn)"}, "Au4": {"isomer_shift_mm_per_s": null, "quadrupole_splitting_mm_per_s": -0.73, "Vzz_1e21_V_per_m2": -6.83, "asymmetry": 0.21, "Vzz_axis": "at 79° to its shortest bond (to Zn)"}}}, "structure": {"cell": {"a": 14.409, "b": 4.171, "c": 5.622, "beta": 102.7}, "sites": [["Au", "2a", 0, 0, 0], ["Au", "4i", 0.206, 0, 0.6299], ["Au", "4i", 0.3795, 0, 0.1378], ["Au", "4i", 0.4145, 0, 0.6563], ["Zn", "2c", 0, 0, 0.5], ["Zn", "4i", 0.1934, 0, 0.1393]], "relaxed_in": "r²SCAN", "starting_structure": "a calculated one from the Alexandria database"}, "ground_state": {"method": "r²SCAN", "program": "dft", "energy_above_hull_meV_per_atom": 14, "magnetic_order": "none"}, "notes_on_the_results": {"notes": ["The parameters are for atoms at rest. Velocities are for the γ ray of 77.3 keV. The splitting has the sign of eQVzz, for the ground level's tabulated quadrupole moment Q of +547 mb (Stone, IAEA, INDC(NDS)-0833, 2021). A site's number counts its element's sites in the structure's order.", "At Au1 the isomer shift comes out as +0.65 mm/s.", "At Au2 the isomer shift comes out as +0.79 mm/s.", "At Au3 the isomer shift comes out as +0.71 mm/s.", "At Au4 the isomer shift comes out as +0.07 mm/s.", "By Löwdin's projections in the DFT code, Au1's d orbitals hold 9.78 electrons, and dxy + dx²−y² − (dxz + dyz)/2 − dz² is −0.01, with z along the axis of Vzz; Au2's d orbitals hold 9.78 electrons, and dxy + dx²−y² − (dxz + dyz)/2 − dz² is 0.00, with z along the axis of Vzz; Au3's d orbitals hold 9.78 electrons, and dxy + dx²−y² − (dxz + dyz)/2 − dz² is +0.01, with z along the axis of Vzz. These counts move charge from anions to cations, so they compare only between sites with like neighbours, and to about 0.03 electron. A positive imbalance makes Vzz more positive, but uneven p orbitals, which aren't counted, often outweigh it.", "The isomer shift is against a source in Pt, from the density at the nucleus by a straight line that is fitted to the measured shifts of 12 sites. It misses those by nearly a fifth of their range, so the shift isn't given as a value."]}, "run_times": {"this_property": ["r²SCAN single point with electric field gradients (10 atoms, 2,646 k-points): 31 s on 16 vCPUs (AMD EPYC).", "r²SCAN single point with electric field gradients on a coarser k-mesh as a check (10 atoms, 1,296 k-points): 25 s on 16 vCPUs (Intel Xeon).", "r²SCAN single point (10 atoms, 576 k-points): 22 s on 16 vCPUs (AMD EPYC).", "Together these used 21 vCPU-minutes."]}}